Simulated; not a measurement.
{"formula": "BaPdSb2", "space_group": "Cmcm", "property": "electric field gradients and quadrupole couplings", "method": {"name": "r²SCAN+rVV10", "program": "dft", "known_error": "In our tests on 74 crystals, 83 quadrupole couplings of various elements lay typically 10% from the measured ones, and within 25% four times in five, though small ones can be far off."}, "notes": ["The gradients are for atoms at rest. Vzz is the tensor's principal value of largest size. A coupling is the size of eQVzz/h, for the isotope's tabulated quadrupole moment Q (Stone, IAEA, INDC(NDS)-0833, 2021). A site's number counts its element's sites in the structure's order.", "Spin–orbit coupling is left out, which can move the gradients at and beside Sb. In our tests it moved some heavy elements' by next to nothing, and Bi's in Bi₂Se₃ by over half."], "caution": "Some of these results are doubtful; see the notes after them.", "structure": {"cell": {"a": 4.912, "b": 18.556, "c": 4.913}, "sites": [["Ba", "4c", 0, 0.1068, 0.25], ["Pd", "4c", 0, 0.3132, 0.25], ["Sb", "4c", 0, 0.4572, 0.25], ["Sb", "4c", 0, 0.7495, 0.25]], "relaxed_in": "r²SCAN+rVV10", "starting_structure": "a calculated one from the Materials Project"}, "values": {"sites": {"Ba": {"Vzz_1e21_V_per_m2": 1.16, "asymmetry": 0.09, "isotope": "137Ba", "quadrupole_coupling_size_MHz": 6.62, "highest_NQR_line_MHz": 3.31}, "Pd": {"Vzz_1e21_V_per_m2": null}, "Sb1": {"Vzz_1e21_V_per_m2": 30.8, "asymmetry": 0.92, "Vzz_axis": "along c", "isotope": "121Sb", "quadrupole_coupling_size_MHz": 405, "highest_NQR_line_MHz": 108}, "Sb2": {"Vzz_1e21_V_per_m2": -22.2, "asymmetry": 0.12, "Vzz_axis": "along b", "isotope": "121Sb", "quadrupole_coupling_size_MHz": 291, "highest_NQR_line_MHz": 87.0}}}, "ground_state": {"method": "r²SCAN+rVV10", "program": "dft", "energy_above_hull_meV_per_atom": 0, "magnetic_order": "none"}, "notes_on_the_results": {"notes": ["In 10²¹ V/m², Vzz comes out as +1.11 (asymmetry 0.67) at Pd. That isn't given as a value, since it's what is left of large parts that cancel, on which our codes have disagreed.", "By Löwdin's projections, Sb1's p orbital along the axis of Vzz holds 0.93 electrons, and the two across it 1.26 each on average; Sb2's p orbital along the axis of Vzz holds 1.28 electrons, and the two across it 1.06 each on average. These counts move charge from anions to cations, so they compare only between sites with like neighbours, and to about 0.03 electron. They can explain a change of tens of percent in a gradient, but no smaller one.", "At Ba, a coarser mesh of k-points may change the gradient by up to a quarter, or by 0.04 × 10²¹ V/m² where it is small.", "Where the asymmetry is near 1, Vzz's sign and axis say little."]}, "run_times": {"this_property": ["r²SCAN+rVV10 single point with electric field gradients, 2 runs (8 atoms): 22 s (972 k-points) and 25 s (1,944 k-points) on 16 vCPUs (AMD EPYC).", "r²SCAN+rVV10 single point (8 atoms, 400 k-points): 8 s on 16 vCPUs (AMD EPYC).", "Together these used 15 vCPU-minutes."]}}